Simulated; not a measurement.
{"material": "amorphous SiO₂/largely crystalline HfO₂ with an oxide layer of 75% Be and 25% Ce", "family": "dipole layers between amorphous silica and largely crystalline hafnia", "design": {"dopant": "Be", "codopant": "Ce", "share": 25}, "added_cations_1e14_per_cm2": {"Be": 5.44, "Ce": 1.81}, "method": "Learned potentials made this structure. NEP89 quenched the two films, and PET-MAD relaxed them, and then, with every mass set to 25 u, melted the middle of the stack at 5000 K, held it at 3200 K for 4.5 ps, cooled it to 1400 K in 9 ps and then to 100 K, and relaxed it. r²SCAN at 500 eV (PAW, Γ point, dipole correction) then relaxed it for up to 12 steps, towards 0.12 eV/Å. Atoms tagged 0 stayed where the potentials put them, and those tagged 2 moved as one body. The undoped stacks' and crystalline oxides' values were calculated beforehand in the DFT code, with the same PAW files. A threshold shift is the vacuum step of a blank, which is the same stack with a layer of HfO₂, less this stack's.", "check_against_measurements": "This method missed its check: for six elements, differences between mean shifts were 0.32 V off, where 0.25 was allowed and predicting no change gives 0.44. That supports a large change's direction, and not its size. The other quantities are unchecked. No measured shift was compared for Be. No measured shift was compared for Ce.", "limits": "There is no silicon channel, gate metal or fixed charge, and the layer was put at the interface by hand. The potentials have no explicit long-range electrostatics. PET-MAD's energies favour large dipoles more than r²SCAN's do, so it probably exaggerates differences between layers. The slab's free faces can set its gap. The melt's height is fixed by an assumed volume for each oxide, which the added thickness mostly repeats.", "note": "This is one small glass. Its step scatters from glass to glass by 0.6 to 1.2 V, depending on the layer, so only the mean of many is a prediction. A state's shares are as the DFT code divides it among the atoms, and another division would give other shares.", "zero_of_the_shifts": "The blank only adds HfO₂ to HfO₂, which should shift nothing, yet its vacuum step lies 0.26 ± 0.05 V from that of the stack with no layer, for an unknown cause. So the zero of these shifts is unsure by about that much, and those from the blank were mostly more negative than the measured ones. This layer's mean shift is negative from the blank and positive from the stack with no layer, so the calculation doesn't show which way it moves a threshold.", "threshold_shift_of_all_cells_V": {"mean": -0.1, "standard_error": 0.067, "cells": 124, "mean_from_the_stack_with_no_layer": 0.153}, "r2SCAN": {"vacuum_step_hafnia_less_silica_eV": -2.204, "slab_gap_eV": 1.264, "highest_filled_state_shares": {"O": 0.94, "Si": 0.0, "Hf": 0.05, "Be": 0.0, "Ce": 0.01}, "lowest_empty_state_shares": {"O": 0.04, "Si": 0.0, "Hf": 0.0, "Be": 0.0, "Ce": 0.96}, "threshold_shift_V": 0.201, "largest_force_left_eV_per_angstrom": 0.044, "dopants": {"Be": {"effective_coordination_number": 3.35, "oxygen_bond_angstrom": 1.595, "share_of_its_oxygens_on_Si": 0.67, "share_of_its_oxygens_on_Hf": 0.4}, "Ce": {"effective_coordination_number": 5.51, "oxygen_bond_angstrom": 2.263, "share_of_its_oxygens_on_Si": 0.36, "share_of_its_oxygens_on_Hf": 0.86}}, "Si_O_Si_bridges": 39, "oxygens_on_one_Si": 18, "O_O_bonds": 0}, "structure_from_the_learned_potentials": {"cell_angstrom": [10.5, 10.5, 29.0], "elements": "O O Si O Si Si Si O O O O Si O O O O O O O Si O Si O Si O Si Si O O Si O Si O O O O O Si O O Si O Si Si O O Si O O O O Si Si O O O Si O Si O O O O O O O O Si O Si Si O Hf O O Hf O Hf O O Hf O Hf O O O O O Hf Hf O O Hf O O O O Hf O O Hf O O O O O O O Hf Hf O O O O Hf O Hf O Hf Hf O O Hf Hf Hf O O Hf O O Hf O Hf O O O O Hf O Hf O O O O O Be O Be O Ce Be O O Be Be O O O Be Ce O O", "tags": "011100011011011010010101011011011011110001000101111110110001100010011101221111111222212112211211212112111122122121222221122211212222211122112121111111111111111111", "positions_angstrom": [[1.367, 3.552, 9.359], [0.242, 5.144, 11.398], [6.989, 4.722, 9.872], [0.726, 4.777, 16.069], [2.68, 0.043, 7.564], [1.785, 3.06, 7.862], [7.221, 2.867, 6.247], [2.612, 9.652, 13.378], [9.147, 9.461, 11.423], [1.906, 1.447, 7.795], [6.914, 8.354, 11.458], [2.651, 8.41, 12.301], [5.672, 4.278, 8.95], [3.063, 7.029, 13.015], [2.413, 0.166, 15.64], [3.459, 10.0, 8.91], [8.147, 1.576, 19.372], [0.466, 3.497, 6.937], [2.461, 7.602, 8.889], [6.66, 1.57, 16.171], [6.526, 1.433, 5.846], [5.941, 8.014, 14.627], [8.234, 2.994, 7.6], [7.636, 9.72, 10.903], [9.153, 5.465, 6.87], [7.117, 6.846, 12.115], [7.904, 2.274, 11.551], [6.089, 9.77, 7.08], [7.296, 0.76, 11.348], [5.788, 2.82, 13.6], [8.081, 5.749, 9.188], [0.223, 9.496, 11.181], [1.418, 2.898, 11.934], [5.876, 3.805, 6.46], [0.848, 1.235, 13.95], [1.079, 8.329, 11.892], [6.513, 5.659, 11.149], [1.496, 4.156, 10.904], [10.291, 7.312, 8.183], [7.688, 7.738, 7.658], [4.943, 3.433, 7.771], [4.76, 4.046, 13.677], [8.811, 6.591, 7.99], [9.366, 3.856, 6.717], [3.839, 0.305, 6.416], [3.675, 8.564, 11.053], [5.399, 0.698, 6.812], [2.853, 4.949, 11.186], [8.706, 6.548, 12.374], [8.89, 5.656, 16.167], [0.23, 9.247, 15.057], [10.053, 5.716, 12.764], [9.713, 4.435, 15.426], [5.242, 8.067, 8.87], [7.761, 3.339, 10.318], [9.049, 3.054, 15.761], [3.756, 8.474, 9.441], [8.5, 3.417, 5.328], [6.584, 8.789, 8.247], [9.682, 4.514, 13.796], [2.534, 4.98, 13.966], [1.533, 9.385, 7.267], [3.312, 3.668, 7.56], [7.314, 9.8, 9.296], [7.024, 3.057, 12.643], [0.505, 9.265, 9.66], [5.182, 1.82, 8.003], [0.465, 1.714, 12.43], [9.414, 2.094, 12.106], [3.571, 4.078, 14.834], [1.046, 8.33, 8.446], [0.831, 0.424, 11.54], [8.33, 9.504, 22.138], [4.832, 0.439, 23.665], [5.279, 9.222, 13.778], [1.276, 0.009, 17.6], [1.358, 8.787, 19.848], [4.608, 5.112, 18.026], [8.378, 9.262, 20.053], [4.793, 9.172, 19.997], [9.852, 2.474, 19.63], [10.078, 5.372, 21.856], [1.326, 4.252, 22.142], [3.08, 0.116, 21.853], [3.079, 5.363, 21.847], [10.094, 9.203, 17.675], [10.08, 0.121, 21.845], [6.632, 4.602, 18.143], [1.276, 4.785, 18.036], [6.58, 6.839, 23.238], [1.328, 0.438, 23.666], [2.967, 2.61, 15.142], [4.149, 0.184, 14.361], [1.326, 2.88, 23.616], [3.021, 3.686, 17.965], [5.147, 6.869, 18.967], [4.825, 2.881, 23.62], [8.495, 5.421, 18.323], [3.078, 2.837, 21.66], [8.094, 7.506, 17.839], [6.626, 2.853, 19.481], [8.327, 5.691, 23.672], [4.949, 1.503, 13.204], [1.359, 3.798, 19.972], [0.051, 6.459, 18.35], [8.147, 0.818, 16.265], [10.079, 8.094, 21.659], [6.579, 8.093, 21.655], [6.778, 7.972, 19.545], [10.08, 6.842, 23.244], [4.83, 5.69, 23.661], [6.623, 9.493, 18.107], [10.08, 2.845, 21.658], [8.277, 4.047, 20.062], [3.08, 6.836, 23.235], [3.08, 8.089, 21.651], [10.081, 1.588, 23.24], [6.581, 0.12, 21.848], [6.58, 1.586, 23.243], [3.15, 2.601, 19.612], [6.163, 2.041, 17.626], [8.331, 0.438, 23.666], [1.329, 9.503, 22.137], [3.08, 1.586, 23.244], [9.908, 8.058, 19.509], [4.711, 4.053, 19.908], [8.329, 8.133, 23.612], [3.207, 7.885, 19.468], [4.829, 8.131, 23.609], [8.332, 2.88, 23.614], [4.829, 4.248, 22.141], [6.58, 5.368, 21.85], [8.33, 4.255, 22.144], [4.948, 1.543, 19.811], [5.527, 0.393, 15.912], [8.341, 6.638, 20.003], [1.332, 8.132, 23.61], [4.831, 9.502, 22.137], [2.896, 1.014, 18.35], [8.105, 9.298, 16.854], [1.332, 5.69, 23.667], [9.926, 3.89, 18.196], [6.574, 2.841, 21.663], [0.5, 6.63, 13.774], [4.901, 7.746, 15.848], [3.454, 7.889, 16.317], [7.409, 8.482, 15.252], [3.141, 5.488, 12.557], [6.446, 2.688, 15.081], [4.804, 0.119, 18.172], [9.503, 1.723, 16.13], [6.305, 6.844, 13.533], [4.223, 4.882, 16.093], [2.114, 6.479, 14.21], [1.692, 1.686, 15.315], [3.111, 8.843, 17.655], [2.217, 7.235, 15.647], [0.474, 1.448, 16.488], [1.354, 10.168, 14.417], [0.068, 7.397, 15.854], [2.764, 6.143, 18.594], [0.568, 1.014, 19.181]]}, "structure_after_r2SCAN": {"cell_angstrom": [10.5, 10.5, 29.0], "elements": "O O Si O Si Si Si O O O O Si O O O O O O O Si O Si O Si O Si Si O O Si O Si O O O O O Si O O Si O Si Si O O Si O O O O Si Si O O O Si O Si O O O O O O O O Si O Si Si O Hf O O Hf O Hf O O Hf O Hf O O O O O Hf Hf O O Hf O O O O Hf O O Hf O O O O O O O Hf Hf O O O O Hf O Hf O Hf Hf O O Hf Hf Hf O O Hf O O Hf O Hf O O O O Hf O Hf O O O O O Be O Be O Ce Be O O Be Be O O O Be Ce O O", "tags": "011100011011011010010101011011011011110001000101111110110001100010011101221111111222212112211211212112111122122121222221122211212222211122112121111111111111111111", "positions_angstrom": [[1.367, 3.552, 9.359], [0.193, 5.115, 11.388], [6.98, 4.722, 9.869], [0.441, 4.621, 16.045], [2.68, 0.043, 7.564], [1.785, 3.06, 7.862], [7.221, 2.867, 6.247], [2.546, 9.533, 13.41], [9.102, 9.449, 11.419], [1.906, 1.447, 7.795], [6.852, 8.362, 11.435], [2.576, 8.341, 12.28], [5.672, 4.278, 8.95], [2.954, 6.956, 13.004], [2.436, 0.11, 15.676], [3.459, 10.0, 8.91], [7.709, 1.222, 19.457], [0.466, 3.497, 6.937], [2.461, 7.602, 8.889], [6.478, 1.358, 16.222], [6.526, 1.433, 5.846], [5.806, 7.983, 14.529], [8.234, 2.994, 7.6], [7.591, 9.725, 10.904], [9.153, 5.465, 6.87], [7.037, 6.85, 12.062], [7.85, 2.265, 11.615], [6.089, 9.77, 7.08], [7.244, 0.756, 11.368], [5.691, 2.765, 13.661], [8.081, 5.749, 9.188], [0.174, 9.48, 11.166], [1.341, 2.864, 11.951], [5.876, 3.805, 6.46], [0.835, 1.105, 13.941], [1.0, 8.292, 11.888], [6.444, 5.665, 11.108], [1.452, 4.114, 10.91], [10.291, 7.312, 8.183], [7.688, 7.738, 7.658], [4.943, 3.433, 7.771], [4.7, 4.023, 13.8], [8.811, 6.591, 7.99], [9.366, 3.856, 6.717], [3.839, 0.305, 6.416], [3.622, 8.542, 11.06], [5.399, 0.698, 6.812], [2.818, 4.888, 11.186], [8.634, 6.571, 12.286], [8.584, 5.405, 16.149], [0.353, 9.201, 15.39], [9.934, 5.696, 12.703], [9.454, 4.271, 15.331], [5.242, 8.067, 8.87], [7.735, 3.355, 10.396], [8.916, 2.809, 15.466], [3.756, 8.474, 9.441], [8.5, 3.417, 5.328], [6.584, 8.789, 8.247], [9.477, 4.53, 13.727], [2.395, 4.89, 13.916], [1.533, 9.385, 7.267], [3.312, 3.668, 7.56], [7.314, 9.8, 9.296], [6.948, 3.004, 12.727], [0.505, 9.265, 9.66], [5.182, 1.82, 8.003], [0.417, 1.657, 12.452], [9.357, 2.046, 12.179], [3.412, 4.023, 14.84], [1.046, 8.33, 8.446], [0.789, 0.403, 11.519], [7.922, 9.102, 22.133], [4.424, 0.037, 23.66], [5.285, 9.214, 13.62], [0.899, -0.271, 17.396], [0.951, 8.431, 19.886], [4.221, 4.814, 18.096], [7.987, 8.914, 20.04], [4.378, 8.855, 19.986], [9.432, 2.118, 19.599], [9.669, 4.969, 21.852], [0.917, 3.85, 22.137], [2.672, -0.286, 21.849], [2.67, 4.961, 21.842], [9.742, 8.809, 17.639], [9.672, -0.281, 21.841], [6.239, 4.317, 18.165], [0.884, 4.436, 18.046], [6.171, 6.437, 23.234], [0.919, 0.036, 23.662], [2.838, 2.56, 15.149], [4.1, 0.09, 14.296], [0.917, 2.478, 23.611], [2.654, 3.356, 17.952], [4.722, 6.593, 18.919], [4.416, 2.479, 23.615], [8.107, 5.116, 18.272], [2.669, 2.435, 21.655], [7.664, 7.23, 17.833], [6.241, 2.528, 19.492], [7.918, 5.289, 23.668], [4.815, 1.496, 13.196], [0.935, 3.378, 19.94], [-0.341, 6.112, 18.355], [7.986, 0.665, 16.41], [9.67, 7.692, 21.654], [6.17, 7.69, 21.651], [6.36, 7.666, 19.53], [9.671, 6.439, 23.24], [4.421, 5.288, 23.656], [6.206, 9.238, 18.15], [9.672, 2.443, 21.654], [7.905, 3.706, 20.047], [2.672, 6.434, 23.23], [2.671, 7.687, 21.646], [9.672, 1.186, 23.235], [6.172, -0.282, 21.844], [6.172, 1.184, 23.239], [2.769, 2.259, 19.602], [5.827, 1.78, 17.629], [7.922, 0.036, 23.661], [0.921, 9.101, 22.133], [2.671, 1.184, 23.239], [9.516, 7.708, 19.51], [4.32, 3.708, 19.945], [7.92, 7.731, 23.607], [2.797, 7.592, 19.456], [4.42, 7.729, 23.604], [7.923, 2.478, 23.609], [4.42, 3.846, 22.136], [6.172, 4.965, 21.845], [7.921, 3.853, 22.139], [4.551, 1.204, 19.724], [5.426, 0.141, 15.882], [7.926, 6.299, 19.964], [0.923, 7.729, 23.606], [4.422, 9.1, 22.133], [2.42, 0.614, 18.471], [7.76, 9.085, 16.98], [0.923, 5.288, 23.663], [9.515, 3.529, 18.117], [6.166, 2.439, 21.658], [0.358, 6.596, 13.751], [4.649, 7.79, 15.667], [3.238, 7.717, 16.249], [7.245, 8.38, 15.267], [3.057, 5.43, 12.549], [6.292, 2.506, 15.154], [4.376, -0.171, 18.054], [9.342, 1.57, 16.096], [6.217, 6.799, 13.477], [3.913, 4.836, 16.159], [1.946, 6.379, 14.162], [1.616, 1.601, 15.322], [2.763, 8.535, 17.618], [2.021, 7.001, 15.63], [0.344, 1.355, 16.415], [1.374, 10.064, 14.485], [-0.1, 7.169, 15.88], [2.333, 5.801, 18.68], [-0.051, 0.612, 18.93]]}, "run_times": ["melt and quench of 2 cells with the learned potential PET-MAD, 64 runs (162 atoms): 1,854 to 4,591 s each on 4 vCPUs (AMD EPYC, Intel Xeon).", "r²SCAN relaxation, 128 runs (162 atoms): 320 to 6,192 s each on 16 vCPUs (AMD EPYC, Intel Xeon).", "HSE06 single point, 4 runs (162 atoms): 455 to 1,738 s each on 16 vCPUs (AMD EPYC, Intel Xeon)."]}